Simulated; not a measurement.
{"material": "amorphous SiO₂/largely crystalline HfO₂ with an oxide layer of 75% Gd and 25% Ra", "family": "dipole layers between amorphous silica and largely crystalline hafnia", "design": {"dopant": "Gd", "codopant": "Ra", "share": 25}, "added_cations_1e14_per_cm2": {"Gd": 5.44, "Ra": 1.81}, "method": "Learned potentials made this structure. NEP89 quenched the two films, and PET-MAD relaxed them, and then, with every mass set to 25 u, melted the middle of the stack at 5000 K, held it at 3200 K for 4.5 ps, cooled it to 1400 K in 9 ps and then to 100 K, and relaxed it. r²SCAN in VASP at 420 eV (PAW, Γ point, dipole correction) then relaxed it for up to 12 steps, towards 0.12 eV/Å. Atoms tagged 0 stayed where the potentials put them, and those tagged 2 moved as one body. A threshold shift is the vacuum step of a blank, which is the same stack with a layer of HfO₂, less this stack's. The learned potential is poor for open 4f shells, so it melted Y in place of Gd, and only the DFT relaxation tells the two apart. There Gd is trivalent, with its 4f electrons held in the core, so their levels are left out of the gap. Our DFT code has no PAW file of Eu, Gd or Yb with 4f in the core, so VASP calculated these cells. The undoped ones are our DFT code's.", "check_against_measurements": "This method missed its check: for six elements, differences between mean shifts were 0.32 V off, where 0.25 was allowed and predicting no change gives 0.44. That supports a large change's direction, and not its size. The other quantities are unchecked. Measured with Gd alone, in other stacks: about −0.35 V from a cap of unknown dose, though +0.11 V without the gate's silicon overlayer (Caraveo-Frescas et al., Applied Physics Letters, 2012). No measured shift was compared for Ra.", "limits": "There is no silicon channel, gate metal or fixed charge, and the layer was put at the interface by hand. The potentials have no explicit long-range electrostatics. PET-MAD's energies favour large dipoles more than r²SCAN's do, so it probably exaggerates differences between layers. The slab's free faces can set its gap. The melt's height is fixed by an assumed volume for each oxide, which the added thickness mostly repeats.", "note": "This is one small glass. Its step scatters from glass to glass by 0.6 to 1.2 V, depending on the layer, so only the mean of many is a prediction. A state's shares are of its weight inside VASP's PAW spheres, and another division would give other shares.", "zero_of_the_shifts": "The blank only adds HfO₂ to HfO₂, which should shift nothing, yet its vacuum step lies 0.26 ± 0.05 V from that of the stack with no layer, for an unknown cause. So the zero of these shifts is unsure by about that much, and those from the blank were mostly more negative than the measured ones.", "threshold_shift_of_all_cells_V": {"mean": -0.665, "standard_error": 0.073, "cells": 128, "mean_from_the_stack_with_no_layer": -0.4}, "r2SCAN": {"vacuum_step_hafnia_less_silica_eV": -1.04, "slab_gap_eV": 4.093, "highest_filled_state_shares": {"Si": 0.0, "O": 0.92, "Hf": 0.03, "Gd": 0.04, "Ra": 0.01}, "lowest_empty_state_shares": {"Si": 0.0, "O": 0.19, "Hf": 0.81, "Gd": 0.0, "Ra": 0.0}, "threshold_shift_V": -0.654, "largest_force_left_eV_per_angstrom": 0.208, "dopants": {"Gd": {"effective_coordination_number": 5.47, "oxygen_bond_angstrom": 2.292, "share_of_its_oxygens_on_Si": 0.56, "share_of_its_oxygens_on_Hf": 0.52}, "Ra": {"effective_coordination_number": 7.04, "oxygen_bond_angstrom": 2.853, "share_of_its_oxygens_on_Si": 0.07, "share_of_its_oxygens_on_Hf": 0.93}}, "Si_O_Si_bridges": 44, "oxygens_on_one_Si": 9, "O_O_bonds": 0}, "structure_from_the_learned_potentials": {"cell_angstrom": [10.5, 10.5, 29.0], "elements": "Si O O O O O Si O O O O O Si Si O Si O O O Si O O O Si O Si Si Si O O Si Si O Si Si Si O O O Si Si O Si O O Si O O O O O Si O Si O O O O Si O Si O Si O O O O O O O O O O O O O O O Hf Hf O O O O O Hf Hf Hf Hf O O O O O O O Hf O Hf Hf O Hf O Hf Hf O O O O O Hf O O O O O O Hf O O O Hf O O Hf Hf O Hf O O Hf O Hf Hf O Hf O O O O O O Hf Hf O O O Gd Gd O O Gd Ra O Gd O Gd Gd Ra O O O O", "tags": "1101111100111111100001001000011101100010000010000010101010100010111001111112221212212121112122112122222122211121121221121211111222122122111222111111111111111111111", "positions_angstrom": [[0.208, 1.215, 11.53], [1.224, 4.766, 12.946], [5.498, 1.942, 7.69], [3.742, 9.739, 10.308], [7.896, 1.715, 12.54], [3.805, 7.222, 9.99], [2.468, 6.582, 9.373], [6.631, 7.615, 13.952], [8.62, 5.064, 6.591], [3.021, 6.167, 7.897], [3.719, 0.948, 12.274], [5.316, 8.371, 11.804], [4.733, 8.472, 10.31], [6.876, 2.922, 12.372], [0.539, 7.206, 13.26], [6.765, 8.106, 12.424], [3.517, 5.894, 12.905], [2.45, 4.68, 5.688], [6.457, 4.384, 7.92], [3.416, 8.642, 6.152], [3.221, 0.674, 7.33], [8.135, 5.75, 9.263], [1.993, 8.897, 6.948], [6.089, 3.212, 6.868], [9.339, 5.393, 14.083], [8.752, 9.887, 7.213], [2.376, 6.126, 6.382], [6.188, 8.374, 7.703], [5.011, 3.895, 5.865], [3.748, 1.829, 9.811], [2.591, 4.978, 11.996], [4.097, 2.244, 11.33], [9.232, 0.253, 5.913], [8.22, 5.575, 10.866], [10.404, 5.76, 12.92], [0.744, 7.982, 7.474], [3.233, 3.182, 7.683], [9.786, 8.64, 7.385], [1.161, 7.523, 9.018], [7.53, 5.58, 7.707], [8.826, 3.444, 6.492], [0.48, 1.343, 7.531], [0.002, 1.269, 5.971], [3.533, 9.895, 5.121], [2.112, 5.462, 10.5], [3.462, 3.5, 6.084], [7.404, 2.807, 6.021], [4.726, 8.61, 7.085], [8.807, 0.345, 8.532], [3.287, 2.171, 5.177], [6.674, 0.19, 14.207], [3.953, 1.818, 8.232], [1.425, 0.178, 11.079], [2.821, 0.724, 5.724], [3.225, 3.478, 11.869], [9.991, 2.781, 5.564], [5.665, 2.523, 11.389], [9.069, 2.975, 8.034], [8.106, 0.189, 13.182], [6.768, 6.92, 7.285], [9.789, 1.638, 8.591], [0.836, 6.633, 6.544], [2.861, 10.17, 11.605], [7.237, 9.408, 7.039], [6.356, 3.504, 13.791], [10.221, 1.895, 10.124], [9.731, 5.708, 11.422], [3.229, 7.18, 5.471], [1.272, 0.677, 5.21], [7.367, 6.733, 11.695], [7.596, 4.237, 11.618], [6.006, 8.567, 9.301], [9.569, 10.411, 17.126], [2.224, 7.285, 18.319], [7.044, 2.004, 16.538], [10.078, 5.43, 23.829], [2.021, 5.436, 23.869], [7.589, 3.688, 22.061], [2.332, 1.835, 18.372], [0.873, 0.18, 23.449], [3.977, 2.145, 15.054], [10.116, 3.68, 21.872], [2.022, 8.93, 23.869], [7.692, 9.371, 12.242], [4.823, 5.442, 23.81], [9.538, 10.406, 19.185], [3.454, 8.935, 22.334], [10.073, 3.961, 19.742], [2.461, 5.18, 18.232], [3.47, 1.964, 20.124], [4.824, 1.941, 23.812], [7.657, 8.319, 16.57], [10.115, 7.182, 21.873], [4.864, 7.187, 21.852], [9.026, 1.984, 20.044], [2.145, 5.412, 16.26], [8.706, 5.438, 22.357], [2.889, 10.341, 17.43], [8.706, 1.938, 22.356], [0.874, 7.183, 23.451], [7.592, 7.19, 22.061], [6.114, 0.19, 23.444], [4.823, 8.939, 23.808], [1.024, 10.394, 16.52], [0.875, 3.682, 23.451], [2.335, 0.182, 22.051], [4.863, 3.685, 21.856], [7.556, 0.372, 18.452], [6.238, 1.993, 19.979], [3.752, 5.221, 19.984], [6.116, 3.689, 23.444], [8.759, 5.358, 20.306], [4.067, 8.228, 15.076], [7.263, 5.44, 23.874], [6.226, 4.013, 18.38], [2.338, 3.685, 22.054], [10.079, 8.938, 23.828], [7.556, 10.401, 16.164], [9.058, 3.837, 18.057], [2.025, 1.931, 23.868], [5.589, 9.814, 16.404], [6.116, 7.19, 23.441], [4.802, 7.22, 17.644], [2.81, 8.818, 20.233], [3.683, 8.742, 18.388], [5.791, 7.69, 15.971], [1.35, 3.508, 18.814], [3.455, 1.934, 22.337], [7.266, 1.941, 23.879], [7.588, 0.191, 22.062], [4.776, 3.454, 19.708], [7.263, 8.941, 23.874], [3.454, 5.437, 22.336], [6.487, 10.489, 20.168], [2.335, 7.185, 22.049], [8.706, 8.94, 22.355], [5.315, 9.169, 19.451], [0.842, 5.682, 19.571], [3.756, 3.437, 17.85], [4.862, 0.188, 21.855], [10.083, 1.932, 23.825], [10.114, 0.178, 21.87], [1.17, 7.578, 20.084], [7.602, 2.53, 18.415], [0.877, 0.625, 18.912], [10.32, 8.53, 19.095], [9.027, 10.296, 14.535], [0.494, 9.397, 13.511], [7.2, 5.492, 13.846], [9.671, 0.132, 12.178], [1.767, 0.315, 14.67], [4.353, 10.466, 14.649], [9.769, 6.809, 16.743], [0.731, 2.153, 12.691], [5.437, 3.444, 16.038], [6.214, 5.612, 15.756], [2.502, 6.906, 14.581], [1.885, 2.513, 14.511], [6.637, 6.683, 19.477], [2.659, 9.121, 12.785], [0.915, 8.529, 15.644], [8.137, 9.215, 20.298], [1.346, 1.952, 16.563]]}, "structure_after_r2SCAN": {"cell_angstrom": [10.5, 10.5, 29.0], "elements": "Si O O O O O Si O O O O O Si Si O Si O O O Si O O O Si O Si Si Si O O Si Si O Si Si Si O O O Si Si O Si O O Si O O O O O Si O Si O O O O Si O Si O Si O O O O O O O O O O O O O O O Hf Hf O O O O O Hf Hf Hf Hf O O O O O O O Hf O Hf Hf O Hf O Hf Hf O O O O O Hf O O O O O O Hf O O O Hf O O Hf Hf O Hf O O Hf O Hf Hf O Hf O O O O O O Hf Hf O O O Gd Gd O O Gd Ra O Gd O Gd Gd Ra O O O O", "tags": "1101111100111111100001001000011101100010000010000010101010100010111001111112221212212121112122112122222122211121121221121211111222122122111222111111111111111111111", "positions_angstrom": [[0.253, 1.398, 11.508], [1.438, 4.952, 12.913], [5.498, 1.942, 7.69], [3.802, 9.804, 10.306], [7.965, 1.957, 12.424], [3.792, 7.302, 9.943], [2.478, 6.614, 9.353], [6.974, 7.872, 13.793], [8.62, 5.064, 6.591], [3.021, 6.167, 7.897], [3.907, 1.012, 12.25], [5.378, 8.305, 11.763], [4.753, 8.506, 10.304], [6.94, 3.145, 12.209], [0.657, 7.388, 13.063], [6.91, 8.316, 12.25], [3.765, 5.984, 12.719], [2.45, 4.68, 5.688], [6.457, 4.384, 7.92], [3.416, 8.642, 6.152], [3.221, 0.674, 7.33], [8.26, 5.829, 9.163], [1.993, 8.897, 6.948], [6.089, 3.212, 6.868], [9.596, 5.518, 14.031], [8.752, 9.887, 7.213], [2.376, 6.126, 6.382], [6.188, 8.374, 7.703], [5.011, 3.895, 5.865], [3.755, 1.86, 9.807], [2.771, 5.055, 11.916], [4.198, 2.311, 11.289], [9.232, 0.253, 5.913], [8.39, 5.743, 10.756], [10.595, 5.903, 12.827], [0.744, 7.982, 7.474], [3.233, 3.182, 7.683], [9.786, 8.64, 7.385], [1.152, 7.529, 9.018], [7.53, 5.58, 7.707], [8.826, 3.444, 6.492], [0.48, 1.343, 7.531], [0.002, 1.269, 5.971], [3.533, 9.895, 5.121], [2.199, 5.447, 10.437], [3.462, 3.5, 6.084], [7.404, 2.807, 6.021], [4.726, 8.61, 7.085], [8.807, 0.345, 8.532], [3.287, 2.171, 5.177], [6.747, 0.434, 14.127], [3.953, 1.818, 8.232], [1.518, 0.325, 11.247], [2.821, 0.724, 5.724], [3.295, 3.506, 11.871], [9.991, 2.781, 5.564], [5.742, 2.696, 11.226], [9.069, 2.975, 8.034], [8.128, 0.415, 13.036], [6.768, 6.92, 7.285], [9.789, 1.638, 8.591], [0.836, 6.633, 6.544], [2.983, 10.261, 11.636], [7.237, 9.408, 7.039], [6.419, 3.778, 13.593], [10.331, 1.967, 10.051], [9.894, 5.745, 11.344], [3.229, 7.18, 5.471], [1.272, 0.677, 5.21], [7.648, 7.008, 11.517], [7.652, 4.453, 11.456], [6.022, 8.588, 9.29], [9.835, 10.768, 16.866], [2.607, 7.647, 17.987], [7.266, 2.295, 16.289], [10.437, 5.784, 23.468], [2.38, 5.79, 23.507], [7.948, 4.042, 21.699], [2.639, 2.184, 18.087], [1.232, 0.535, 23.088], [4.106, 2.449, 14.899], [10.475, 4.034, 21.51], [2.382, 9.284, 23.507], [7.562, 9.735, 11.989], [5.182, 5.796, 23.449], [9.869, 10.777, 18.908], [3.813, 9.289, 21.973], [10.4, 4.308, 19.39], [2.776, 5.546, 17.935], [3.824, 2.315, 19.801], [5.184, 2.295, 23.451], [7.897, 8.589, 16.429], [10.474, 7.536, 21.511], [5.223, 7.541, 21.49], [9.343, 2.339, 19.723], [2.364, 5.68, 15.989], [9.065, 5.792, 21.995], [3.227, 10.686, 17.058], [9.065, 2.292, 21.995], [1.233, 7.537, 23.09], [7.95, 7.544, 21.7], [6.473, 0.544, 23.082], [5.182, 9.293, 23.447], [1.286, 10.676, 16.322], [1.234, 4.036, 23.09], [2.694, 0.536, 21.689], [5.222, 4.039, 21.494], [7.872, 0.729, 18.171], [6.542, 2.338, 19.634], [4.026, 5.564, 19.707], [6.475, 4.043, 23.082], [9.104, 5.689, 19.972], [4.361, 8.46, 14.923], [7.622, 5.794, 23.512], [6.561, 4.376, 18.092], [2.697, 4.039, 21.692], [10.438, 9.292, 23.467], [7.765, 10.64, 16.04], [9.412, 4.132, 17.7], [2.384, 2.285, 23.507], [5.781, 10.029, 16.406], [6.475, 7.544, 23.079], [5.103, 7.45, 17.422], [3.186, 9.184, 19.871], [4.114, 9.095, 18.024], [6.087, 7.923, 15.761], [1.72, 3.846, 18.622], [3.814, 2.288, 21.975], [7.625, 2.295, 23.517], [7.947, 0.545, 21.701], [5.103, 3.83, 19.388], [7.622, 9.295, 23.513], [3.813, 5.791, 21.975], [6.815, 10.853, 19.86], [2.694, 7.539, 21.688], [9.065, 9.294, 21.993], [5.672, 9.51, 19.179], [1.067, 6.083, 19.059], [4.049, 3.8, 17.576], [5.221, 0.542, 21.494], [10.442, 2.286, 23.463], [10.473, 0.532, 21.508], [1.568, 7.935, 19.714], [7.908, 2.89, 18.094], [1.221, 0.949, 18.631], [10.744, 8.952, 18.794], [9.066, 10.448, 14.355], [0.555, 9.591, 13.386], [7.472, 5.704, 13.673], [9.677, 0.31, 12.051], [1.86, 0.628, 14.444], [4.474, 10.755, 14.683], [10.113, 6.985, 16.604], [0.666, 2.45, 12.596], [5.626, 3.747, 15.81], [6.412, 5.892, 15.514], [2.74, 7.224, 14.312], [2.001, 2.878, 14.344], [7.031, 7.12, 19.176], [2.796, 9.16, 12.762], [1.166, 8.825, 15.463], [8.488, 9.57, 19.967], [1.548, 2.263, 16.376]]}, "run_times": ["melt and quench of 2 cells with the learned potential PET-MAD, 64 runs (163 atoms): 2,218 to 5,334 s each on 4 vCPUs (AMD EPYC, Intel Xeon).", "r²SCAN relaxation in VASP, 128 runs (163 atoms): 1,166 to 4,806 s each on 16 vCPUs (AMD EPYC, Intel Xeon).", "HSE06 single point in VASP, 4 runs (163 atoms): 1,309 to 2,585 s each on 16 vCPUs (AMD EPYC, Intel Xeon)."]}